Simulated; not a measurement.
{"formula": "Ca3Al2N4", "space_group": "P2_1/c", "property": "dielectric response", "method": {"name": "r²SCAN perturbation theory, at 0 K", "program": "dft", "known_error": "In our tests against measurements, in r²SCAN, electronic permittivities of main-group and closed-shell compounds were typically 4% too high (65 crystals), and static ones under 20 were 4% off (85, mostly measured at room temperature)."}, "notes": ["The indices and the reflectance, at normal incidence, hold well below the gap and above the vibrations, and the polarisability is by Clausius and Mossotti's relation. A single permittivity is a mean over directions, and the single index and the reflectance follow from the mean electronic permittivity. The principal indices are listed lowest first, and the birefringence is their spread.", "Tensors have x along a and y in the plane of a and b, and a Born tensor is that of the atom at its site's listed position, with a row for each direction of the field. An element's sites are numbered in the structure's order.", "The listed frequencies are harmonic, at Γ and transverse, with each degenerate set given once. Stability away from Γ wasn't calculated.", "The remaining notes are on the crystal's structure and ground state.", "The gap in r²SCAN is typically 20 to 30% too narrow, by our tests."], "caution": "Some of these results are doubtful; see the notes after them.", "values": {"static_permittivity": 15.4, "electronic_permittivity": 5.11, "ionic_permittivity": 10.3, "refractive_index": 2.26, "principal_refractive_indices": [2.235, 2.257, 2.288], "birefringence": 0.053, "reflectance_below_the_gap": 0.149, "electronic_polarisability_Å3_per_formula_unit": 16.8, "static_permittivity_tensor": [[14.4, 0, 0.4], [0, 16.1, 0], [0.4, 0, 15.8]], "electronic_permittivity_tensor": [[5.07, 0, 0.04], [0, 5.23, 0], [0.04, 0, 5.02]], "born_charges_e": [{"site": "Ca1", "mean": 2.25, "tensor": [[2.16, 0.09, -0.1], [0.11, 2.23, 0.05], [-0.13, 0.06, 2.34]]}, {"site": "Ca2", "mean": 2.26, "tensor": [[2.44, 0.1, 0.01], [0.08, 2.35, -0.2], [0.07, -0.23, 1.99]]}, {"site": "Ca3", "mean": 2.29, "tensor": [[2.42, 0.08, 0.08], [-0.04, 2.1, -0.14], [0.05, -0.14, 2.34]]}, {"site": "Al1", "mean": 2.28, "tensor": [[2.0, 0.36, 0.18], [0.28, 2.38, -0.02], [0.16, 0.02, 2.46]]}, {"site": "Al2", "mean": 2.42, "tensor": [[2.48, 0.1, 0.05], [0.18, 2.49, 0.04], [0.07, 0.07, 2.29]]}, {"site": "N1", "mean": -2.87, "tensor": [[-3.04, -0.18, 0.01], [-0.34, -2.84, 0.14], [-0.01, 0.17, -2.74]]}, {"site": "N2", "mean": -2.86, "tensor": [[-2.6, 0.05, -0.16], [0.04, -2.66, -0.39], [-0.11, -0.32, -3.34]]}, {"site": "N3", "mean": -2.83, "tensor": [[-2.61, 0.33, 0.11], [0.46, -3.22, -0.19], [0.19, -0.23, -2.66]]}, {"site": "N4", "mean": -2.92, "tensor": [[-3.25, 0.09, -0.18], [0.16, -2.84, 0.01], [-0.3, 0.05, -2.68]]}], "infrared_active_frequencies_cm-1": [108, 132, 139, 152, 161, 168, 178, 188, 190, 197, 212, 215, 217, 226, 234, 242, 254, 260, 271, 273, 286, 296, 296, 320, 323, 340, 345, 361, 363, 402, 403, 425, 428, 448, 452, 470, 502, 513, 516, 536, 537, 603, 627, 650, 655, 694, 723, 754, 780, 869, 880], "permittivity_that_each_adds": [0.59, 0.61, 0.02, 0.38, 0.03, 0.18, 0.03, 0.0, 0.03, 0.19, 0.04, 0.04, 0.01, 1.38, 1.0, 0.18, 0.5, 0.19, 0.24, 1.13, 0.1, 0.01, 0.19, 0.19, 0.11, 0.01, 0.02, 0.09, 0.17, 0.0, 0.08, 0.23, 0.01, 0.43, 0.11, 0.33, 0.11, 0.06, 0.04, 0.02, 0.08, 0.45, 0.05, 0.15, 0.02, 0.19, 0.03, 0.1, 0.06, 0.1, 0.02], "other_optical_frequencies_cm-1": [114, 118, 129, 130, 156, 166, 171, 180, 191, 199, 204, 208, 226, 232, 237, 246, 248, 256, 263, 269, 274, 290, 300, 308, 314, 315, 337, 338, 361, 375, 381, 384, 389, 406, 422, 425, 436, 455, 474, 502, 515, 524, 537, 549, 587, 594, 689, 692, 734, 742, 755, 787, 877, 906], "highest_polar_longitudinal_frequency_cm-1": 911}, "structure": {"cell": {"a": 9.542, "b": 5.779, "c": 9.525, "beta": 111.7}, "sites": [["Ca", "4e", 0.0345, 0.1532, 0.1709], ["Ca", "4e", 0.3173, 0.6199, 0.8994], ["Ca", "4e", 0.4493, 0.0954, 0.8154], ["Al", "4e", 0.1192, 0.6107, 0.1086], ["Al", "4e", 0.2414, 0.1428, 0.9886], ["N", "4e", 0.1011, 0.1017, 0.4482], ["N", "4e", 0.1994, 0.011, 0.7981], ["N", "4e", 0.2032, 0.5983, 0.6056], ["N", "4e", 0.4384, 0.2383, 0.5632]], "relaxed_in": "r²SCAN", "starting_structure": "a measured one from the Crystallography Open Database"}, "ground_state": {"method": "r²SCAN", "program": "dft", "energy_above_hull_meV_per_atom": 0, "magnetic_order": "none"}, "notes_on_the_results": {"notes": ["The k-mesh may be coarse for the vibrations. It wasn't refined further, since a small error in their forces would change the static permittivity by under 4%.", "Of the 10.3 that the ions add to the mean permittivity, 1.38 comes from the vibration at 226 cm⁻¹ (kinetic energy 60% Ca, 29% N and 11% Al), 1.13 from that at 273 cm⁻¹ (54% Ca, 24% N and 22% Al) and 1.00 from that at 234 cm⁻¹ (51% Ca, 29% N and 20% Al). The lowest vibration that adds 0.1 or more is at 108 cm⁻¹ (69% Ca, 18% N and 13% Al), and adds 0.59. The polar vibrations' mean frequency, weighted by what each adds and taken over inverse squares, is 219 cm⁻¹.", "The lowest optical vibration's kinetic energy is 69% Ca, 18% N and 13% Al, and the highest one's 82% N and 17% Al.", "The structure's symmetry forbids piezoelectricity."]}, "run_times": {"this_property": ["r²SCAN DFPT Γ-point phonons, permittivity and Born charges with their ground state (36 atoms, 32 k-points, further k-points of its own for the field's response): 2.1 min on 16 vCPUs (AMD EPYC)."]}}